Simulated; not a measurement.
{"formula": "CsMgSb", "space_group": "P4/nmm", "property": "lattice thermal conductivity", "of": {"temperature_K": 300}, "method": {"name": "the phonons' Boltzmann equation with three-phonon, four-phonon and isotope scattering, and wave-like tunnelling between branches, on forces from r²SCAN+rVV10", "program": "The DFT code, phono3py 4.13 and FourPhonon 1.3, with our own scripts for the force constants", "known_error": "In our test of r²SCAN near 300 K on 44 crystals that are bonded in three dimensions, it lay typically 13% above single crystals' measured values and 50% above polycrystals', and one in ten was off by a factor of 2."}, "notes": ["The crystal is taken as perfectly ordered, and any mixing of its elements on one kind of site, as in a solid solution, would usually lower the conductivity, and greatly if their masses differ widely.", "The conductivity is a mean over directions, for the perfect lattice as it is at 0 K, whether or not that survives to this temperature.", "The force constants were fitted to the forces in 108 randomly displaced supercells, with Born charges found by perturbation theory with r²SCAN.", "The strongest bonds set the cubic forces' share, which says little of a loosely held atom.", "The carriers' medians are weighted by the heat that each mode carries, and that of the free path needn't be the product of the other two. These medians follow whichever modes still carry the heat, so more scattering can raise them.", "The carriers' speed along a direction is only its part that way, and the figures that name no direction are of the mean.", "Branches are counted from the lowest at each wavevector.", "The phonons' mesh has 2,025 wavevectors, and a listed mode's share of the heat is that of all its equivalent wavevectors together. The modes nearest Γ also stand for the longer waves that the mesh misses, so their shares, and those of the lowest frequencies, depend on the mesh.", "Tunnelling between branches is in the conductivity, and is left out of the shares of the heat and of the medians.", "The grains' walls are taken to scatter every phonon. The values by axis within one grain include tunnelling.", "Wavevectors q are in the reciprocal axes of the conventional cell.", "The values leave out spin–orbit coupling.", "The remaining notes are on the crystal's structure and ground state.", "Without spin–orbit coupling, a narrow gap in r²SCAN+rVV10 of a compound of Sb, Te, Hg or Tl can be too wide as well as too narrow.", "With spin–orbit coupling a gap in r²SCAN+rVV10 is usually too narrow, so it needn't be nearer the real one than the gap without."], "structure": {"origin_choice": 2, "cell": {"a": 4.909, "c": 8.886}, "sites": [["Cs", "2c", 0.25, 0.25, 0.3595], ["Mg", "2a", 0.75, 0.25, 0], ["Sb", "2c", 0.25, 0.25, 0.8207]], "relaxed_in": "r²SCAN+rVV10", "starting_structure": "a calculated one, made by putting other elements into a structure from the Materials Project or the Crystallography Open Database and relaxing it with the learned potential PET-OMat"}, "values": {"conductivity_W_per_m_K": 2.4, "conductivity_by_axis_W_per_m_K": {"a": 3.0, "b": 3.0, "c": 1.0}, "isotopically_pure_conductivity_W_per_m_K": 2.4, "conductivity_in_100_nm_grains_W_per_m_K": 1.6, "conductivity_by_axis_within_one_100_nm_grain_W_per_m_K": {"a": 2.1, "b": 2.1, "c": 0.69}, "frequency_below_which_heat_is_carried_in_100_nm_grains_cm-1": {"50%": 45, "90%": 175}, "percent_of_heat_by_the_lowest_three_branches_in_100_nm_grains": 61, "lattice_thermal_diffusivity_mm2_per_s": 2.1, "isochoric_heat_capacity_MJ_per_m3_K": 1.12, "heat_carriers": {"median_free_path_nm": 25, "median_speed_km_per_s": 1.7, "median_lifetime_ps": 14, "percent_of_heat_capacity_that_carries_half_the_heat": 2.1}, "heat_carriers_along_the_best_direction": {"median_speed_km_per_s": 1.3, "median_lifetime_ps": 14, "percent_of_heat_capacity_that_carries_half_the_heat": 1.4}, "heat_carriers_along_the_worst_direction": {"median_speed_km_per_s": 0.83, "median_lifetime_ps": 15, "percent_of_heat_capacity_that_carries_half_the_heat": 0.76}, "frequency_below_which_heat_is_carried_cm-1": {"50%": 35, "90%": 93}, "percent_of_heat_by_frequency_cm-1": {"0 to 20": 27, "20 to 40": 29, "40 to 60": 22, "60 to 80": 7, "80 to 100": 7, "100 to 120": 1, "120 to 140": 0, "140 to 160": 0, "160 to 180": 0, "180 to 200": 2, "over 200": 5}, "percent_of_heat_by_branch": {"1": 24, "2": 24, "3": 24, "4": 2, "5": 3, "6": 4, "7 to 18": 19}, "modes_that_carry_the_most_heat": [{"branch": 3, "at": "q = (1/15, 0, 0)", "equivalent_wavevectors": 4, "frequency_cm-1": 15, "speed_km_per_s": 3.3, "lifetime_ps": 160, "percent_of_heat": 5.5}, {"branch": 3, "at": "q = (1/15, 0, 1/9)", "equivalent_wavevectors": 8, "frequency_cm-1": 18, "speed_km_per_s": 3.0, "lifetime_ps": 82, "percent_of_heat": 3.8}, {"branch": 2, "at": "q = (1/15, 1/15, 1/9)", "equivalent_wavevectors": 8, "frequency_cm-1": 15, "speed_km_per_s": 2.0, "lifetime_ps": 120, "percent_of_heat": 2.4}, {"branch": 2, "at": "q = (1/15, 1/15, 0)", "equivalent_wavevectors": 4, "frequency_cm-1": 14, "speed_km_per_s": 2.1, "lifetime_ps": 180, "percent_of_heat": 2.1}, {"branch": 1, "at": "q = (1/15, 0, 1/9)", "equivalent_wavevectors": 8, "frequency_cm-1": 10, "speed_km_per_s": 1.7, "lifetime_ps": 97, "percent_of_heat": 1.5}, {"branch": 2, "at": "q = (1/15, 0, 1/9)", "equivalent_wavevectors": 8, "frequency_cm-1": 12, "speed_km_per_s": 2.1, "lifetime_ps": 52, "percent_of_heat": 1.2}, {"branch": 3, "at": "q = (1/15, 1/15, 1/9)", "equivalent_wavevectors": 8, "frequency_cm-1": 23, "speed_km_per_s": 3.1, "lifetime_ps": 23, "percent_of_heat": 1.1}, {"branch": 2, "at": "q = (1/15, 0, 2/9)", "equivalent_wavevectors": 8, "frequency_cm-1": 16, "speed_km_per_s": 1.8, "lifetime_ps": 80, "percent_of_heat": 1.1}], "heat_capacity_weighted_anharmonic_linewidth_percent_of_frequency": 1.5, "cubic_forces_at_classical_thermal_displacements_percent_of_harmonic": 21, "four_phonon_percent_of_heat_carrying_phonons_scattering": 10, "tunnelling_percent_of_conductivity": 2}, "ground_state": {"method": "r²SCAN+rVV10", "program": "dft", "energy_above_hull_meV_per_atom": 0, "magnetic_order": "none"}, "notes_on_the_results": {"notes": ["The conductivity would be 13% higher without four-phonon scattering, and 3% lower in the relaxation-time approximation.", "Our own correction for the longest sound waves, which phono3py's mesh samples poorly, gives 8% of the conductivity.", "By the fitted force constants, the lowest optical mode at Γ is 53 cm⁻¹, moving the atoms mostly perpendicular to c, with 90% of its kinetic energy on Cs and 10% on Sb; and the lowest mode of the waves that double the cell, at Z, is 17 cm⁻¹, moving the atoms mostly perpendicular to c, with 50% of its kinetic energy on Sb and 40% on Cs. Under 40 cm⁻¹ the fit can be off by tens of cm⁻¹, and can hide a weak instability. A mode can be low because its atoms are heavy, so these shares needn't show which atom is held most loosely.", "A separate calculation of its harmonic spectrum, by frozen waves, found no imaginary mode at its own wavevectors."]}, "run_times": {"this_property": ["Drawing of randomly displaced supercells: 1 s on 4 vCPUs (AMD EPYC).", "r²SCAN+rVV10 single point, 62 runs: from 5 s (30 atoms, 8 k-points) to 26 s (30 atoms, 3×3×3 k-mesh) on 16 vCPUs, summing to 8.9 min.", "r²SCAN+rVV10 single point, 50 runs: from 10 s (18 atoms, 12 k-points) to 38 s (24 atoms, 2×2×2 k-mesh) on 4 vCPUs, summing to 20 min.", "r²SCAN DFPT permittivity and Born charges with their ground state (6 atoms, 100 k-points, further k-points of its own for the field's response): 70 s on 4 vCPUs (Intel Xeon).", "phono3py and FourPhonon, phonon Boltzmann transport with three-phonon scattering and randomly sampled four-phonon processes, after a fit of force constants to given forces (6 atoms, 2,025 three-phonon q-points): 4.0 min on 16 vCPUs (AMD EPYC).", "Together these used 4.8 vCPU-hours."]}}